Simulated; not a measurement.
{"formula": "CsBeNpTe3", "space_group": "P2_1/m", "property": "altermagnetism and spin splitting", "method": {"name": "r²SCAN+rVV10", "program": "dft", "known_error": "Its classing of a given order agreed with a second analysis for all 137 antiferromagnets in our tests, so it is as sure as the calculated order and structure."}, "notes": ["These values belong to the calculated collinear order, which may well not be the real one, and another order would have others.", "In the calculated order, spins are opposed in half of the Np–Np pairs at 4.37 Å. The real crystal's pattern can be another.", "The values leave out spin–orbit coupling.", "The remaining notes are on the crystal's structure and ground state.", "A partly filled 5f shell has several states in r²SCAN, and a calculation can end in one that is up to 0.1 eV per atom above the lowest, with another gap and another ranking of the magnetic orders.", "The moments on neptunium are the spins alone, without the orbital moment, which opposes the spin and is usually as large or larger. The real moments on neptunium, and their order, may be quite different, or they may vanish.", "The ground state's band edges weren't searched for again with spin–orbit coupling, so its gap with that may be too wide. The ground state's two gaps alone don't show whether spin–orbit coupling has inverted the bands.", "With moments on an open 5f shell, the gap in r²SCAN+rVV10 was typically one to two thirds of HSE06's in our tests, both without spin–orbit coupling, which may narrow them.", "With spin–orbit coupling a gap in r²SCAN+rVV10 is usually too narrow, unless the bands are inverted, so it needn't be nearer the real one than the gap without.", "r²SCAN+rVV10 can choose the wrong magnetic order, or give one to a crystal that really has none."], "caution": "The crystal's structure or ground state is in some doubt; see the notes after the results.", "structure": {"cell": {"a": 10.492, "b": 4.366, "c": 10.418, "beta": 110.93}, "sites": [["Cs", "2e", 0.2152, 0.25, 0.2499], ["Be", "2e", 0.0788, 0.25, 0.6138], ["Np", "2e", 0.6746, 0.25, 0.1414], ["Te", "2e", 0.1094, 0.25, 0.8556], ["Te", "2e", 0.5239, 0.25, 0.8226], ["Te", "2e", 0.8327, 0.25, 0.4655]], "relaxed_in": "r²SCAN+rVV10", "starting_structure": "a calculated one from the Alexandria database"}, "values": {"is_altermagnet": false, "largest_spin_moment_within_a_sphere_μB": 3.82}, "ground_state": {"method": "r²SCAN+rVV10", "program": "dft", "energy_above_hull_meV_per_atom": 26, "magnetic_order": "antiferromagnetic", "kind_of_order_is_decided_in_this_method": false}, "notes_on_the_results": {"notes": ["It isn't an altermagnet, since a translation takes one spin's atoms to the other's, which makes the two spins' bands the same at every k-point. None of the orders that were searched is one.", "The remaining notes are on the crystal's structure and ground state.", "In rougher runs, whose k-points may differ, another magnetic order lies only 1.4 meV per Np above the one that is given, and has a gap in r²SCAN+rVV10 that is about 0.4 eV wider.", "Its orders lie further apart than couplings of spins could put them, mostly by their fillings of the 5f orbitals, so the order is in doubt."]}}